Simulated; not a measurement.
{"formula": "Sc5In2Te2", "space_group": "Cmce", "property": "surface energy and work function", "of": {"face": "(1 1 0)", "termination": "half a plane of Sc, with Sc at 0.22 Å and In at 0.91 Å beneath it as cut"}, "method": {"name": "r²SCAN on a slab", "program": "dft", "known_error": "In our r²SCAN tests on four faces of Fe and Ni, work functions were 0.25 to 1.0 eV too low, and Fe's mean surface energy matched measurement; other magnets' are untested."}, "notes": ["The slab was started in the crystal's magnetic order, and no other was tried at the face.", "The surface stress is rough: in our test on one face of a metal, it went from 0.8 to 1.9 N/m with the mesh and the thickness.", "The moments are sizes, for each element's outermost atoms, however deep those lie. Each is within a sphere whose radius is about 0.4 of its atom's shortest bond, so a change in that bond at the face changes the value by that alone.", "The cut leaves half of one plane on each side, and a face that ends in a whole plane can have very different values.", "The cut breaks 12.6 Sc–Sc (3.47 to 3.63 Å), 11.0 Sc–Te (2.98 to 3.05 Å), 9.4 Sc–In (3.00 to 3.04 Å) and 1.6 In–In (2.88 Å) bonds per nm², for the two new faces together.", "The slab is bare and stoichiometric. A learned potential (PET-OMat) chose its cut and starting positions, from which r²SCAN relaxed it. A reconstruction may have been missed, and no other thickness was tried.", "The values leave out spin–orbit coupling.", "The remaining notes are on the crystal's structure and ground state.", "r²SCAN can give a metal moments that are too large, or that the real one lacks, and can choose the wrong order."], "structure": {"cell": {"a": 14.63, "b": 7.7, "c": 7.691}, "sites": [["Sc", "4a", 0, 0, 0], ["Sc", "16g", 0.134, 0.1658, 0.3327], ["In", "8f", 0, 0.1329, 0.6313], ["Te", "8d", 0.2039, 0, 0]], "relaxed_in": "r²SCAN", "starting_structure": "a guess, made by putting other elements into another crystal's structure, and relaxing or resizing it with learned potentials", "slab": {"atoms": 72, "thickness_A": 13.6, "surface_cell": {"a": 8.27, "b": 15.38, "gamma": 90.0}}}, "values": {"surface_energy_J_per_m2": 1.08, "work_function_eV": 3.36, "tensile_surface_stress_averaged_over_directions_N_per_m": 1.1, "outer_atoms_move_out_from_slab_middle_A": {"Sc": -0.19}, "moment_within_spheres_of_topmost_atoms_μB": {"Sc": 0.64}, "their_moment_within_spheres_in_the_crystal_μB": {"Sc": 0.42}}, "ground_state": {"method": "r²SCAN", "program": "dft", "energy_above_hull_meV_per_atom": 8, "magnetic_order": "ferromagnetic"}, "notes_on_the_results": {"notes": ["Another cut of this face gives 1.09 J/m², as the mean of its two sides."]}, "run_times": {"this_property": ["The learned potential PET-OMat, first guess at the structure, which DFT may not use (18 atoms): 11 s on 4 vCPUs (AMD EPYC).", "The learned potential PET-OMat, screening and relaxations of candidate slabs, 3 runs (at most 96 atoms): from 72 s (1 face) to 3.6 min (14 faces) on 16 vCPUs, summing to 6.0 min.", "r²SCAN relaxation in a fixed cell, 5 runs (spin-polarised, cell with vacuum): from 72 s (36 atoms, 25 k-points, 4 steps) to 16 min (72 atoms, 15 k-points, 9 steps) on 16 vCPUs (AMD EPYC), summing to 27 min.", "r²SCAN single point, 8 runs (spin-polarised): from 81 s (18 atoms, 576 k-points) to 9.7 min (72 atoms, 28 k-points, cell with vacuum) on 16 vCPUs (AMD EPYC), summing to 26 min.", "Together these used 16 vCPU-hours.", "These runs were for 4 cuts of its faces together."]}}